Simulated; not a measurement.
{"formula": "Ba3Pt4In2", "space_group": "C2/m", "property": "plasma frequency and Fermi velocity", "method": {"name": "r²SCAN", "program": "The DFT code and BoltzTraP2 26.3.1", "known_error": "In our tests on 28 metals, its plasma frequencies missed the measured ones by 13% in the median and were mostly too high, most of all in the magnets Fe and FeSn, at 1.7 and 2.6 times the measured."}, "notes": ["BoltzTraP2 interpolated the bands from 1970 irreducible k-points. The sums over the Fermi surface are at 300 K, without spin–orbit coupling. The plasma frequency is Drude's, unscreened. All electrons are taken to have one mean free path λ, which isn't calculated. Correlations that make electrons heavier are left out."], "values": {"plasma_frequency_eV": 3.07, "rms_fermi_velocity_1e5_m_per_s": 5.32, "resistivity_times_mean_free_path_1e-16_ohm_m2": 28.8, "lowest_plasma_frequency_eV": 2.26, "highest_plasma_frequency_eV": 3.62, "resistivity_times_mean_free_path_along_best_axis_1e-16_ohm_m2": 21.3, "resistivity_times_mean_free_path_along_worst_axis_1e-16_ohm_m2": 49.9}, "structure": {"cell": {"a": 12.278, "b": 4.534, "c": 9.229, "beta": 110.67}, "sites": [["Ba", "2a", 0, 0, 0], ["Ba", "4i", 0.3754, 0, 0.2903], ["Pt", "4i", 0.0901, 0, 0.4376], ["Pt", "4i", 0.2834, 0, 0.926], ["In", "4i", 0.3219, 0, 0.6524]], "relaxed_in": "r²SCAN", "starting_structure": "a calculated one from the Alexandria database"}, "ground_state": {"method": "r²SCAN", "program": "dft", "energy_above_hull_meV_per_atom": 55, "magnetic_order": "none"}, "notes_on_the_results": {"notes": ["The plasma frequency is 3.62 eV at 6° from [10−1], 3.18 along b and 2.26 at 11° from [101], with a root mean square of 3.07. On their own k-mesh, these sums have 0.34 states per eV and atom at the Fermi level.", "The resistivity times λ is 21.3 × 10⁻¹⁶ Ω m² at 8° from [10−1], 27.0 along b and 49.9 at 10° from [101], with a harmonic mean of 28.8."]}, "run_times": {"this_property": ["r²SCAN single point with band energies, 8 runs (9 atoms, 240 k-points): from 14 s (bands at 104 k-points) to 35 s (bands at 985 k-points) on 16 vCPUs, summing to 3.4 min.", "BoltzTraP2, band interpolation and Boltzmann transport, 4 runs (9 atoms, 5 bands): from 5 s (104 irreducible k-points) to 34 s (1,970 irreducible k-points) on 4 vCPUs (AMD EPYC), summing to 55 s.", "Together these used 59 vCPU-minutes."]}}